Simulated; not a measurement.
{"title": "The residual resistivity of Ni2Al3 (D513) with Al on sites of Ni, 3.0 for each 100 of all its sites, which is 8% of its Ni sites", "composition, at.%": {"Al": 63.0, "Ni": 37.0}, "the perfect crystal": "Ni2Al3 (D513), P-3m1 (164)", "series": ["The residual resistivity of Ni2Al3 (D513) with Al on sites of Ni", "The residual resistivity of Ni2Al3 (D513) with defects, about 3 for each 100 of all the crystal's sites", "The residual resistivity of aluminides with Al on sites of the other element, about 3 for each 100 of all the crystal's sites"], "method": "The Kubo–Greenwood formula, summed by our own script on the levels and velocities of plane-wave PAW DFT in VASP 6.6.1, in r²SCAN, PBEsol and LDA, all on structures that PBEsol relaxed at 400 eV on 2×2×2 k-points. Each method has one self-consistent run on each cell, on 8 other inequivalent k-points, at 400 eV, with a Gaussian smearing of 0.1 eV and the PBE PAW datasets Al and Ni. These cells have no spin, since PBEsol, begun with parallel moments, had kept none over 0.15 μB by the end of its relaxation, though its iterations can lose weak ones. A periodic cell conducts perfectly by itself, so each one's conductivity, as a mean over directions, was summed with an added scattering rate η of 0.1 to 0.5 eV (a Lorentzian's half width), and fitted to 1/(ρ + aη) + cη. The result is the cells' mean ρ, and the extrapolation is our own. The atoms are at rest, so it leaves out phonons, as well as grain boundaries, surfaces, spin–orbit coupling and localisation beyond the cell.", "structures found by": "Three supercells of different shapes each had 120 Al and 80 Ni sites. In each, 6 random Ni atoms were replaced by Al. Each cell was shaken and relaxed on the learned potential PET-MAD, and PBEsol then relaxed its atoms and its cell. The disorder is frozen in, and wasn't annealed. We didn't calculate whether the crystal would hold so much, or would hold it in this form, so a real film may instead have other defects, clusters or a second phase.", "our tests": "We compared about 680 of our results with about 3 defects for each 100 sites, in PBEsol, with the dilute limit by another method and program, which they needn't match exactly. In hosts with ample carriers, about 530 defects with no spin gave a median of 0.99 times that limit, with four fifths between 0.78 and 1.22 times, and all between 0.3 and 2.5. Another 70 weak scatterers, whose limit is under 5 µΩ·cm, gave 0.8 to 2.3 times, and 34 that were run with spin 0.2 to 1.9. In semimetals and other hosts with few carriers, 46 gave 0.1 to 3.3 times. That leaves out the cases that we call unresolved and ten whose guests lay in another place, and no larger amount was compared. The functionals share these errors, so their spread is no bound on them.", "lab check": "This method narrowly passed its lab check on crystals. r²SCAN (or PBEsol, for three with moments) was off by a factor of 1.32 on average, where our limit for passing is 1.35, against the measured residual resistivities of 21 crystals with 2 to 26% of vacancies or solutes. It gave 0.6 to 1.3 times the measured value, but 3.5 times for one nitride whose perfect crystal is unstable. It put in the right order all ten pairs that differ only in amount, and whose measured values differ by over 20%. None had interstitials or exchanged atoms, and none was of NiAl, TiN, Ru, Mo, Rh or Ir.", "doubts": ["Some of these results are doubtful; see the notes after them."], "results": {"r²SCAN": {"the residual resistivity, in µΩ·cm": 16.1, "the same from each cell alone, µΩ·cm": [14.2, 18.0, 16.0], "the same from η of 0.2 to 0.6 eV, µΩ·cm": 19.8, "the same for the perfect crystal, which should give zero, µΩ·cm": 0.9, "states at the Fermi level, per eV and atom": 0.23, "the perfect crystal's states there": 0.25}, "PBEsol": {"the residual resistivity, in µΩ·cm": 15.5, "the same from each cell alone, µΩ·cm": [14.1, 17.4, 15.1], "the same from η of 0.2 to 0.6 eV, µΩ·cm": 19.0, "the same for the perfect crystal, which should give zero, µΩ·cm": 1.0, "states at the Fermi level, per eV and atom": 0.25, "the perfect crystal's states there": 0.28}, "LDA": {"the residual resistivity, in µΩ·cm": 15.3, "the same from each cell alone, µΩ·cm": [13.8, 17.1, 14.9], "the same from η of 0.2 to 0.6 eV, µΩ·cm": 18.7, "the same for the perfect crystal, which should give zero, µΩ·cm": 1.0, "states at the Fermi level, per eV and atom": 0.24, "the perfect crystal's states there": 0.28}}, "the methods' range, as % of their mean": 5, "the resistivity over the number of defects for each 100 of all the sites, µΩ·cm": {"r²SCAN": 5.4, "PBEsol": 5.2, "LDA": 5.1}, "each element's rough share of the states at the Fermi level within the atoms' spheres, in r²SCAN, %": {"Al": 17, "Ni": 83}, "the relaxed cells, in PBEsol": {"density, g/cm³": 4.67, "the perfect crystal's density, g/cm³": 4.89, "swelling over the perfect crystal with as many sites, % by volume (unsure by 0.5 points or more)": 2.2, "the largest principal strain of any cell against the perfect crystal, at equal volumes, % (unsure by up to 2 points)": 0.3, "rms move of the atoms from their sites, Å": 0.09, "shortest and typical distance from an atom of the first element to the nearest of the second, Å": {"Ni–Ni": [2.66, 2.72], "Ni–Al": [2.3, 2.41], "Al–Al": [2.48, 2.68]}}, "the first cell": {"vectors, Å": [[-6.051, 10.488, 4.867], [12.091, 6.987, -0.001], [-2.024, 3.511, -14.641]], "atoms, Å": [["Al", -2.02, 3.67, -14.54], ["Al", -1.97, 5.8, -11.45], ["Al", 0.02, 4.68, -12.92], ["Al", 10.07, 10.48, -9.75], ["Al", -2.05, 5.81, -6.59], ["Al", -0.02, 4.67, -8.04], ["Al", 10.06, 10.49, -4.88], ["Al", -2.05, 5.85, -1.75], ["Al", -0.04, 4.66, -3.18], ["Al", -1.9, 3.58, -0.17], ["Al", -3.96, 9.39, -11.6], ["Al", -2.1, 8.09, -12.87], ["Al", 8.06, 13.86, -9.91], ["Al", -4.02, 9.34, -6.5], ["Al", -1.86, 8.07, -7.98], ["Al", -3.99, 9.3, -9.06], ["Al", 8.05, 13.98, -4.87], ["Al", -4.07, 9.32, -1.74], ["Al", -2.03, 8.18, -3.17], ["Al", 8.05, 13.98, -0.04], ["Al", -3.88, 9.4, 3.1], ["Al", -1.99, 8.17, 1.67], ["Al", -5.98, 10.57, -10.04], ["Al", -6.03, 12.86, -6.57], ["Al", -4.04, 11.79, -8.01], ["Al", -6.06, 10.5, -4.86], ["Al", -0.04, 2.35, -6.6], ["Al", -4.07, 11.65, -3.17], ["Al", -6.05, 10.51, -0.07], ["Al", -0.01, 2.34, -1.71], ["Al", -4.18, 11.62, 1.72], ["Al", 1.9, 3.57, -5.03], ["Al", 1.97, 5.85, -1.86], ["Al", 4.04, 4.81, -3.12], ["Al", 2.03, 3.38, -0.13], ["Al", 0.04, 9.33, -11.4], ["Al", 2.14, 8.08, -12.87], ["Al", 2.04, 5.85, 0.66], ["Al", 0.0, 6.99, -9.77], ["Al", 0.03, 9.36, -6.57], ["Al", 2.01, 8.17, -8.04], ["Al", -0.01, 7.01, -4.88], ["Al", 0.01, 9.34, -1.74], ["Al", 2.01, 8.17, -3.18], ["Al", -0.1, 7.06, -0.15], ["Al", -0.02, 9.34, 3.17], ["Al", 2.01, 8.33, 1.75], ["Al", -1.89, 10.57, -9.87], ["Al", -1.99, 12.84, -6.6], ["Al", 0.0, 11.67, -8.04], ["Al", -2.02, 10.5, -4.86], ["Al", -2.03, 12.83, -1.87], ["Al", 0.01, 11.66, -3.17], ["Al", -2.03, 10.38, -0.16], ["Al", -1.99, 12.79, 3.23], ["Al", 0.13, 11.58, 1.74], ["Al", -2.02, 12.84, 0.65], ["Al", -4.03, 13.99, -9.74], ["Al", 2.02, 5.8, -11.44], ["Al", -2.03, 15.14, -8.04], ["Al", -4.04, 13.99, -4.86], ["Al", 1.99, 5.87, -6.61], ["Al", -2.02, 15.18, -3.16], ["Al", -0.02, 13.97, 4.86], ["Al", 4.05, 9.31, -11.45], ["Al", 5.98, 8.14, -12.91], ["Al", 4.02, 6.99, -9.74], ["Al", 4.03, 9.33, -6.59], ["Al", 6.03, 8.16, -8.04], ["Al", 4.02, 6.99, -4.92], ["Al", 4.0, 9.36, -1.74], ["Al", 6.01, 8.14, -3.16], ["Al", 4.15, 7.07, -0.2], ["Al", 2.02, 12.85, -11.46], ["Al", 3.88, 11.57, -12.89], ["Al", 2.02, 10.49, -9.73], ["Al", 2.02, 12.78, -6.58], ["Al", 4.01, 11.64, -8.04], ["Al", 2.01, 10.49, -4.87], ["Al", 2.03, 12.83, -1.74], ["Al", 4.03, 11.66, -3.18], ["Al", 1.99, 10.49, -0.07], ["Al", 2.02, 12.82, 3.16], ["Al", 3.95, 11.62, 1.69], ["Al", -0.01, 13.99, -9.8], ["Al", -0.04, 16.33, -6.58], ["Al", 1.86, 15.05, -7.98], ["Al", -0.01, 13.99, -4.88], ["Al", 6.06, 5.87, -6.6], ["Al", 2.0, 15.15, -3.17], ["Al", 0.1, 14.05, -0.17], ["Al", 6.1, 5.82, -1.72], ["Al", 1.98, 15.11, 1.68], ["Al", 8.06, 7.01, -4.86], ["Al", 8.06, 9.32, -1.87], ["Al", 10.1, 8.19, -3.19], ["Al", 8.06, 6.87, -0.03], ["Al", 6.02, 12.76, -11.41], ["Al", 8.16, 11.6, -12.87], ["Al", 8.06, 9.35, 0.66], ["Al", 6.04, 10.46, -9.71], ["Al", 6.04, 12.71, -6.56], ["Al", 8.07, 11.65, -8.05], ["Al", 6.03, 10.48, -4.86], ["Al", 6.03, 12.85, -1.74], ["Al", 8.04, 11.67, -3.17], ["Al", 5.93, 10.57, -0.15], ["Al", 5.97, 12.72, 3.01], ["Al", 8.09, 11.79, 1.76], ["Al", 4.03, 13.84, -9.84], ["Al", 4.01, 16.3, -6.49], ["Al", 6.06, 14.95, -7.93], ["Al", 4.05, 16.29, -9.07], ["Al", 4.02, 13.97, -4.87], ["Al", 4.02, 16.33, -1.73], ["Al", 6.02, 15.16, -3.18], ["Al", 4.02, 13.99, -0.01], ["Al", 3.87, 16.42, 3.08], ["Al", 6.04, 15.19, 1.6], ["Al", 3.94, 18.74, -10.46], ["Al", 1.81, 17.47, -9.71], ["Al", 8.0, 9.29, -11.46], ["Al", 4.03, 18.76, -7.89], ["Al", 1.99, 17.48, -4.85], ["Al", 8.04, 9.32, -6.61], ["Al", 4.01, 18.64, -3.16], ["Ni", 0.01, 2.39, 0.74], ["Ni", 0.0, 4.67, -10.47], ["Ni", -2.02, 5.83, -9.05], ["Ni", -0.06, 4.7, -5.6], ["Ni", -2.03, 5.83, -4.16], ["Ni", 0.1, 4.72, -0.67], ["Ni", -2.01, 5.84, 0.68], ["Ni", -2.09, 8.21, -10.41], ["Ni", -2.02, 8.17, -5.58], ["Ni", -4.04, 9.34, -4.14], ["Ni", -2.07, 8.14, -0.76], ["Ni", -4.04, 9.33, 0.7], ["Ni", -3.98, 11.63, -10.46], ["Ni", -6.13, 12.79, -9.11], ["Ni", -4.04, 11.66, -5.6], ["Ni", -6.06, 12.82, -4.16], ["Ni", -3.98, 11.71, -0.67], ["Ni", -0.01, 2.35, -4.16], ["Ni", -4.02, 11.61, 4.14], ["Ni", 2.01, 5.84, -4.21], ["Ni", 3.97, 4.7, -0.66], ["Ni", 2.01, 8.16, -10.46], ["Ni", 0.0, 9.33, -9.02], ["Ni", 2.01, 8.17, -5.59], ["Ni", 0.0, 9.33, -4.16], ["Ni", 2.02, 8.1, -0.67], ["Ni", 0.0, 9.33, 0.7], ["Ni", 0.05, 11.69, -10.49], ["Ni", -2.03, 12.83, -9.05], ["Ni", 0.0, 11.66, -5.59], ["Ni", -2.03, 12.82, -4.21], ["Ni", -0.08, 11.7, -0.67], ["Ni", -2.03, 15.16, -10.48], ["Ni", 2.01, 5.83, -13.89], ["Ni", -2.03, 15.15, -5.59], ["Ni", 2.01, 5.83, -9.03], ["Ni", 4.03, 4.59, -5.54], ["Ni", 6.04, 5.81, 0.72], ["Ni", 6.03, 8.15, -10.47], ["Ni", 4.02, 9.32, -9.04], ["Ni", 6.04, 8.16, -5.59], ["Ni", 4.02, 9.32, -4.16], ["Ni", 6.16, 8.23, -0.66], ["Ni", 4.03, 9.33, 0.71], ["Ni", 4.03, 11.6, -10.49], ["Ni", 2.0, 12.82, -9.05], ["Ni", 4.02, 11.64, -5.59], ["Ni", 2.0, 12.82, -4.17], ["Ni", 3.97, 11.69, -0.74], ["Ni", 2.01, 12.81, 0.7], ["Ni", 2.09, 15.2, -10.41], ["Ni", -0.06, 16.29, -9.04], ["Ni", 2.01, 15.15, -5.59], ["Ni", -0.02, 16.32, -4.16], ["Ni", 2.05, 15.19, -0.73], ["Ni", 6.04, 5.83, -4.16], ["Ni", 1.97, 15.13, 4.13], ["Ni", 8.05, 9.33, -4.21], ["Ni", 10.0, 8.21, -0.65], ["Ni", 8.04, 11.6, -10.49], ["Ni", 6.05, 12.8, -9.02], ["Ni", 8.05, 11.65, -5.59], ["Ni", 6.04, 12.82, -4.16], ["Ni", 8.06, 11.58, -0.67], ["Ni", 6.04, 12.83, 0.68], ["Ni", 6.02, 15.22, -10.37], ["Ni", 6.04, 15.15, -5.58], ["Ni", 4.02, 16.31, -4.14], ["Ni", 6.04, 15.16, -0.75], ["Ni", 4.02, 16.33, 0.7], ["Ni", 8.13, 9.29, -13.98], ["Ni", 4.02, 18.64, -5.56], ["Ni", 8.06, 9.32, -9.04], ["Ni", 10.07, 8.16, -5.59]]}, "notes_on_the_results": {"doubts": ["In r²SCAN, PBEsol and LDA a higher range of η moves the value by over 20%."]}, "run_times": ["relaxations with the learned potential PET-MAD, and not DFT, 4 runs (200 atoms): 23 to 47 s each on 4 vCPUs (AMD EPYC, Intel Xeon).", "PBEsol test for moments, in VASP, 4 runs (200 atoms): 869 to 1,656 s each on 32 vCPUs (AMD EPYC, Intel Xeon).", "PBEsol relaxation, in VASP, 4 runs (200 atoms): 1,023 to 1,667 s each on 32 vCPUs (AMD EPYC, Intel Xeon).", "r²SCAN single point with optical matrix elements, in VASP, 6 runs (200 atoms): 2,421 to 4,978 s each on 32 vCPUs (AMD EPYC, Intel Xeon).", "PBEsol single point with optical matrix elements, in VASP, 6 runs (200 atoms): 1,484 to 2,358 s each on 32 vCPUs (AMD EPYC, Intel Xeon).", "LDA single point with optical matrix elements, in VASP, 6 runs (200 atoms): 1,010 to 1,479 s each on 32 vCPUs (AMD EPYC, Intel Xeon)."]}